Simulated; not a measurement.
{"formula": "Rh2NiGa", "space_group": "P4/mmm", "property": "plasma frequency and Fermi velocity", "method": {"name": "r²SCAN", "program": "The DFT code and BoltzTraP2 26.3.1", "known_error": "In our tests on 28 metals, its plasma frequencies missed the measured ones by 13% in the median and were mostly too high, most of all in the magnets Fe and FeSn, at 1.7 and 2.6 times the measured."}, "notes": ["BoltzTraP2 interpolated the bands from 336 irreducible k-points. The sums over the Fermi surface are at 300 K, without spin–orbit coupling. The plasma frequency is Drude's, unscreened. All electrons are taken to have one mean free path λ, which isn't calculated. Correlations that make electrons heavier are left out.", "These are the figures of the magnetic order that is given, and can change much with that order.", "The remaining notes are on the crystal's structure and ground state.", "r²SCAN can give a metal moments that are too large, or that the real one lacks, and can choose the wrong order."], "caution": "The crystal's structure or ground state is in some doubt; see the notes after the results.", "structure": {"cell": {"a": 4.177, "c": 2.975}, "sites": [["Rh", "2e", 0, 0.5, 0.5], ["Ni", "1a", 0, 0, 0], ["Ga", "1c", 0.5, 0.5, 0]], "relaxed_in": "r²SCAN", "starting_structure": "a calculated one from the Open Quantum Materials Database"}, "values": {"plasma_frequency_eV": 4.34, "rms_fermi_velocity_1e5_m_per_s": 4.4, "resistivity_times_mean_free_path_1e-16_ohm_m2": 12.8, "lowest_plasma_frequency_eV": 4.1, "highest_plasma_frequency_eV": 4.78, "resistivity_times_mean_free_path_along_best_axis_1e-16_ohm_m2": 10.3, "resistivity_times_mean_free_path_along_worst_axis_1e-16_ohm_m2": 14.6, "spin_polarisation_of_current_percent": 5}, "ground_state": {"method": "r²SCAN", "program": "dft", "energy_above_hull_meV_per_atom": 23, "magnetic_order": "ferromagnetic", "kind_of_order_is_decided_in_this_method": false}, "notes_on_the_results": {"notes": ["The plasma frequency is 4.10 eV in the ab plane and 4.78 along c, with a root mean square of 4.34.", "The resistivity times λ is 14.6 × 10⁻¹⁶ Ω m² in the ab plane and 10.3 along c, with a harmonic mean of 12.8.", "The mean plasma frequency is 3.15 eV for the majority spin and 2.98 eV for the minority spin, which add in squares. In these sums the two spins have 0.12 and 0.37 states per eV and atom, with root-mean-square velocities of 6.54 and 3.47 × 10⁵ m/s. With one relaxation time, the current's spin polarisation is 5%, in favour of the majority spin.", "The remaining notes are on the crystal's structure and ground state.", "The crystal lies 23 meV per atom above another structure of this formula, one from the Materials Project in space group Fm-3m.", "The magnetic order is undecided, since the lowest states are too close to rank with confidence."]}, "run_times": {"this_property": ["r²SCAN single point with band energies (4 atoms, 3,840 k-points, bands at 150 k-points, spin-polarised): 48 s on 4 vCPUs (AMD EPYC).", "r²SCAN single point with band energies, 2 runs (4 atoms, 3,840 k-points, spin-polarised): 12 s (bands at 336 k-points) and 15 s (bands at 320 k-points) on 16 vCPUs (AMD EPYC).", "BoltzTraP2, band interpolation and Boltzmann transport, 2 runs (4 atoms, 9 bands): 10 s (150 irreducible k-points) and 10 s (336 irreducible k-points) on 4 vCPUs (AMD EPYC).", "Together these used 12 vCPU-minutes."]}}